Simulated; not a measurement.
{"formula": "CaMg2Bi2", "space_group": "P-3m1", "property": "relaxed structure and ground state", "method": {"name": "revPBE", "program": "dft", "in_general": "The crystal is relaxed with density functional theory in a plane-wave PAW code, using revPBE, a GGA functional, with spin. DFT starts from a learned potential's guess (PET-MAD or PET-OMat) where that lies near the starting structure, and from the starting structure too where the guess goes far. A few collinear magnetic orders are tried wherever a moment survives, and the relaxation keeps the starting symmetry unless such an order lowers it. All this is at 0 K, for perfectly ordered crystals, without zero-point energy, spin–orbit coupling, a Hubbard U or long-range dispersion forces.", "caveats": ["Spin–orbit coupling, which is left out, may narrow or close this gap. In our tests on 266 insulators with bismuth, pooled over methods from PBE and r²SCAN to hybrids and G₀W₀, it took 0.45 eV off the gap in the median, and up to 1.7."]}, "values": {"volume_Å3_per_atom": 31.58, "density_g_per_cm3": 5.33, "formation_energy_eV_per_atom": -0.545, "band_gap_eV": 0.4, "least_direct_gap_eV": 0.4, "magnetic_order": "none"}, "structure": {"cell": {"a": 4.833, "c": 7.807}, "sites": [["Ca", "1a", 0, 0, 0], ["Mg", "2d", "1/3", "2/3", 0.3724], ["Bi", "2d", "1/3", "2/3", 0.7593]], "relaxed_in": "revPBE", "starting_structure": "a measured one from the Crystallography Open Database", "before_relaxation": {"space_group": "P-3m1", "cell": {"a": 4.724, "c": 7.651}, "sites": [["Ca", "1a", 0, 0, 0], ["Mg", "2d", "1/3", "2/3", 0.3699], ["Bi", "2d", "1/3", "2/3", 0.7587]]}}, "measured": ["Measured at 173 K: a = 4.724 Å and c = 7.651 Å (May et al., Inorganic Chemistry, 2011; COD 4326718). The relaxed volume is 6.8% larger. In the measured cell, the relaxed fractional coordinates put every atom within 0.02 Å of its measured place."], "notes_on_the_results": {"notes": ["Relaxed CaMg₂Bi₂: space group P-3m1, 5 atoms in the primitive cell, 31.58 Å³ per atom, 5.33 g/cm³", "Neighbours: Ca has 6 Bi at 3.36 Å [octahedron]. Mg has 4 Bi (3 at 2.97 and 1 at 3.02 Å) and 3 Mg at 3.43 Å. Bi has 4 Mg (3 at 2.97 and 1 at 3.02 Å) and 3 Ca at 3.36 Å.", "Formation energy: −0.545 eV per atom, from fcc Ca (space group Fm-3m), hcp Mg (space group P6_3/mmc) and rhombohedral Bi (space group R-3m).", "Magnetism: no moments survive from a start with parallel spins.", "Band gap (revPBE): 0.40 eV, direct, at Γ. Spin–orbit coupling, which is left out, may narrow or close this gap. In our tests on 266 insulators with bismuth, pooled over methods from PBE and r²SCAN to hybrids and G₀W₀, it took 0.45 eV off the gap in the median, and up to 1.7."]}, "run_times": {"this_calculation": ["revPBE single point, 2 runs (5 atoms): 6 s (75 k-points, spin-polarised) and 6 s (288 k-points) on 4 vCPUs (Intel Xeon).", "revPBE relaxation (5 atoms, 144 k-points, 5 steps): 7 s on 4 vCPUs (Intel Xeon).", "revPBE single point with band energies, 4 runs (5 atoms, 196 k-points): from 4 s (bands at 5 k-points) to 13 s (bands at 125 k-points) on 4 vCPUs (Intel Xeon), summing to 28 s.", "Together these used 3.1 vCPU-minutes."]}}